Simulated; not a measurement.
{"property": "core-level binding energies and their shifts (XPS)", "surface": "bare Mo(110)", "species": "HCOOH (formic acid), adsorbed whole. Its C is bonded to 1 Mo of the surface; 1 of its O is bonded to 2 Mo of the surface; 1 of its O is bonded to 1 Mo of the surface.", "structure_from": "r²SCAN+rVV10 in our DFT code relaxed it, after a search with a learned potential. It's the lowest structure found in which the adsorbate stays whole, and its reactions, which may lead lower, weren't searched for. In that functional it lies at -1.93 eV from the clean slab and the free adsorbate.", "series": ["Core levels after adsorption of the carboxylic acids, RCOOH, on bare Mo(110), changing the group R", "Core levels after adsorption of HCOOH on the close-packed faces of bare metals, changing the metal", "Core levels after adsorption of HCOOH on the metals, nitrides and oxides that meet in selective deposition, changing the surface"], "slab": "The slab was cut from the bulk crystal, with 4 atomic layers. The lowest 2 are held at the bulk's places. Here its cell has 64 Mo, 2 O, C and 2 H in all, on 1.12 nm², which makes 0.89 of the added species per nm².", "definition": "A binding energy is the energy that takes one electron out of that atom's core shell, with the other electrons relaxed and the nuclei held, as in the main line of an X-ray photoelectron spectrum (XPS). It counts from the Fermi level. For a shift from a gas, the clean face's work function is added. A shift is this line less the other, so that a positive one is a higher binding energy. Its initial-state part is the change in the depth of the shell's Kohn–Sham level without a hole, and its final-state part is the rest, which is negative where the hole is better screened. Satellites, multiplets and vibrations are left out.", "method": "Plane-wave PAW DFT in VASP 6.6.1, in r²SCAN, RPBE and PBEsol, all on that one structure, with a cutoff of 450 eV, real-space projectors, Gaussian smearing of 0.15 eV, a Γ-centred 3×3 mesh, and the Coulomb kernel cut off across the vacuum. The PAW files are Mo_sv, O, C and H. Each energy is the difference of two self-consistent total energies, with and without the hole (ΔSCF). The hole is spherical and has no spin, and the rest of the core is frozen. The runs have no spin. The electron goes to the Fermi level. Our own classical correction, for a charge and its mirror image with the calculated dipole, takes out the repulsion of the hole's periodic images. Charges are Bader's, from critic2, and count the hole's own. They're only a rough guide to a shift, since a hole makes its atom's basin swell, and the border between two atoms of one element moves easily. So a species' gain of Bader electrons overstates what the hole draws from the slab, most of all where its atom is bonded to the surface. A bond here is a distance within about 0.4 Å of the sum of two covalent radii.", "scale": "The calculation gives only differences, so each functional is made to match one measured line of each element, which no shift depends on: O 1s at 539.9 eV in H2O gas (as given by Ozaki et al., 2016); C 1s at 290.84 eV in CH4 gas (as given by Wang and Chong, 2025); Mo 3d5/2 at 227.9 eV from the Fermi level in molybdenum (as given by the X-Ray Data Booklet).", "known_errors": "Our lab check was on faces of metals, clean and with atoms or small molecules. r²SCAN missed 19 measured shifts of the substrate's own top atoms by 0.07 eV on average, or 20% of their mean size (RPBE by 0.06 eV and PBEsol by 0.06 eV), and by 0.1 at most, and had the right sign in 15 of the 15 of 0.2 eV or more. It missed 34 binding energies by 0.20 eV on average, or 0.05% (RPBE by 0.26 eV and PBEsol by 0.27 eV), and by 0.7 at most. In a change of those from one species or surface to another it missed by 0.29 eV, or 23% of the changes' mean size. That met our own marks. On the molecules by which we chose the PAW files, r²SCAN's shifts differed on average from those of all-electron PySCF, whose whole core relaxes, by 0.03 eV for O (2%; 8 molecules; 0.05 eV in the final-state part alone), 0.05 eV for C (1%; 10 molecules; 0.03 eV in the final-state part alone) and 0.17 eV for Mo (3%; 4 molecules; 0.04 eV in the final-state part alone). In tests on Al, Cu or Ru, a line moved by 0.02 eV on average and 0.07 at most with the holes twice as far apart, at the same coverage (6 holes, in PBEsol); by 0.01 eV on average and 0.02 at most with a finer k-mesh (6 holes, in PBEsol); by 0.04 eV on average and 0.14 at most with a cutoff of 600 eV and exact projectors (6 holes, in r²SCAN). At the top of a tall species the holes' distance moved one by 0.11 eV. No thicker slab of a metal was tested. No shift of a surface species from a free molecule was checked against measurements, and such a one also has the error of the face's vacuum level. The lines are for this coverage, and include the field of the species in the other cells. In three PBEsol tests outside metals, a quarter of the coverage moved a line by 0.14 to 0.37 eV, or 14 to 27% of the species' change to the vacuum level. A line also depends on its structure: bonds 0.02 Å shorter moved one molecule's Hf 4f by 0.22 eV.", "substrate": {"about": "Its own lines are of a hole in a supercell of 64 atoms of the bulk crystal, at the slab's calculated lattice. The scales' crystals have lattices of their own, so even a pure metal's line can differ a little from the one that sets its scale.", "binding_energy_eV": {"Mo 3d5/2": {"r²SCAN": 227.9, "RPBE": 227.9, "PBEsol": 227.9}}, "clean_face's_work_function_eV": {"r²SCAN": 4.63, "RPBE": 4.45, "PBEsol": 4.74}, "work_function_with_the_species_in_r²SCAN_eV": 4.22}, "lines": [{"line": "O 1s", "atom": "O1", "which_is": "O in HCOOH, bonded to C, and to 2 Mo of the surface", "atoms_like_it_with_itself": 1, "bond_lengths_ang": {"C": [1.41], "surface Mo": [2.13, 2.16]}, "height_over_the_clean_face's_outermost_heavy_atom_ang": 1.6, "binding_energy_eV": {"r²SCAN": 531.31, "RPBE": 531.35, "PBEsol": 531.54}, "shifts": [{"from": "free HCOOH's O bonded to C", "eV": {"RPBE": -3.01, "PBEsol": -2.68}, "initial-state_part_in_r²SCAN_eV": 1.43, "final-state_part_in_r²SCAN_eV": -4.37}], "in_r²SCAN": {"bader_charge_without_and_with_the_hole_e": [-1.17, -0.76], "species'_gain_of_bader_electrons_with_the_hole": 0.6, "correction_for_the_hole's_images_already_included_eV": 0.0}}, {"line": "C 1s", "atom": "C2", "which_is": "C in HCOOH, bonded to H and 2 O, and to Mo of the surface", "atoms_like_it_with_itself": 1, "bond_lengths_ang": {"H": [1.09], "O": [1.41, 1.46], "surface Mo": [2.2]}, "height_over_the_clean_face's_outermost_heavy_atom_ang": 1.9, "binding_energy_eV": {"r²SCAN": 286.17, "RPBE": 286.15, "PBEsol": 286.26}, "shifts": [{"from": "free HCOOH's C bonded to H and 2 O", "eV": {"r²SCAN": -4.93, "RPBE": -4.84, "PBEsol": -4.58}, "initial-state_part_in_r²SCAN_eV": -0.62, "final-state_part_in_r²SCAN_eV": -4.31}], "in_r²SCAN": {"bader_charge_without_and_with_the_hole_e": [0.66, -0.13], "species'_gain_of_bader_electrons_with_the_hole": 0.68, "correction_for_the_hole's_images_already_included_eV": -0.01}}, {"line": "O 1s", "atom": "O3", "which_is": "O in HCOOH, bonded to H and C, and to Mo of the surface", "atoms_like_it_with_itself": 1, "bond_lengths_ang": {"H": [0.97], "C": [1.46], "surface Mo": [2.23]}, "height_over_the_clean_face's_outermost_heavy_atom_ang": 2.2, "binding_energy_eV": {"r²SCAN": 533.18, "RPBE": 533.16, "PBEsol": 533.25}, "shifts": [{"from": "free HCOOH's O bonded to H and C", "eV": {"RPBE": -3.05, "PBEsol": -2.78}, "initial-state_part_in_r²SCAN_eV": 0.59, "final-state_part_in_r²SCAN_eV": -3.53}], "in_r²SCAN": {"bader_charge_without_and_with_the_hole_e": [-1.22, -0.81], "species'_gain_of_bader_electrons_with_the_hole": 0.56, "correction_for_the_hole's_images_already_included_eV": -0.01}}, {"line": "Mo 3d5/2", "atom": "Mo4", "which_is": "surface Mo bonded to 10 Mo, and to O of the species", "atoms_like_it_with_itself": 3, "bond_lengths_ang": {"Mo": "2.66 to 3.30", "species O": [2.13]}, "height_over_the_clean_face's_outermost_heavy_atom_ang": 0.0, "binding_energy_eV": {"r²SCAN": 227.85, "RPBE": 227.83, "PBEsol": 227.83}, "shifts": [{"from": "the substrate's own line", "eV": {"r²SCAN": -0.04, "RPBE": -0.07, "PBEsol": -0.06}, "initial-state_part_in_r²SCAN_eV": 0.12, "final-state_part_in_r²SCAN_eV": -0.16}], "in_r²SCAN": {"bader_charge_without_and_with_the_hole_e": [0.23, -0.2], "correction_for_the_hole's_images_already_included_eV": 0.0}}, {"line": "Mo 3d5/2", "atom": "Mo5", "which_is": "surface Mo bonded to 10 Mo, and to C of the species", "atoms_like_it_with_itself": 1, "bond_lengths_ang": {"Mo": "2.66 to 3.30", "species C": [2.2]}, "height_over_the_clean_face's_outermost_heavy_atom_ang": 0.0, "binding_energy_eV": {"r²SCAN": 227.6, "RPBE": 227.58, "PBEsol": 227.58}, "shifts": [{"from": "the substrate's own line", "eV": {"r²SCAN": -0.29, "RPBE": -0.31, "PBEsol": -0.32}, "initial-state_part_in_r²SCAN_eV": -0.18, "final-state_part_in_r²SCAN_eV": -0.11}], "in_r²SCAN": {"bader_charge_without_and_with_the_hole_e": [0.2, -0.26], "correction_for_the_hole's_images_already_included_eV": 0.0}}], "agreement_of_the_functionals": {"shifts_whose_sign_they_agree_on": 4, "shifts_whose_sign_they_disagree_on": 0, "other_shifts_within_0.1_eV_of_zero_in_one_or_more": 1, "their_mean_span": "0.20 eV, or 9% of the shifts' mean size"}, "clean_face's_top_atoms'_binding_energies_in_r²SCAN_eV": ["Mo bonded to 10 Mo, 0.0 Å deep: 227.71", "Mo bonded to 14 Mo, 2.1 Å deep: 228.03"], "structure": {"about": "In Å, with z along the outward normal. The atoms with lines are numbered, and the rest of the species and the slab's nearest atoms follow.", "cell_ang": [[10.891, 0.0, 0.0], [-3.63, 10.268, 0.0], [0.0, 0.0, 20.0]], "atoms": ["O1 0.00 0.00 0.00", "C2 1.32 0.38 0.32", "O3 2.11 -0.82 0.56", "Mo4 -0.03 -1.41 -1.60", "Mo5 1.89 1.28 -1.61", "H 1.59 -1.46 1.08", "H 1.32 0.97 1.24", "Mo -0.94 1.20 -1.54", "Mo 2.77 -1.39 -1.48", "Mo -0.91 -2.66 -3.78", "Mo 4.55 1.23 -1.63", "Mo 0.89 -3.92 -1.63", "Mo 0.92 -0.07 -3.73", "Mo 2.75 2.54 -3.81", "Mo 0.91 3.79 -1.62", "Mo -2.76 -1.37 -1.65", "Mo 3.62 -0.06 -3.75", "Mo 3.63 3.80 -1.64", "Mo 1.81 -2.63 -3.74", "Mo -1.81 -3.93 -1.63", "Mo -1.80 -0.07 -3.75", "Mo 0.01 2.50 -3.74"]}, "run_times": ["the ground state of a slab in VASP, in PBEsol and then RPBE and then r²SCAN (69 atoms): 2,957 s on 16 vCPUs (AMD EPYC).", "a core hole of a slab in VASP, in PBEsol and then RPBE and then r²SCAN, 5 runs (69 atoms): 2,342 to 3,337 s each on 16 vCPUs (AMD EPYC, Intel Xeon)."]}